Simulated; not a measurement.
{"formula": "Ca8PN4", "space_group": "F-43m", "property": "band gap and magnetic moments under pressure", "method": {"name": "r²SCAN, from cells of slightly less and more volume with the shape and atoms relaxed, at 0 K", "program": "dft", "known_error": "In our tests of r²SCAN on nine mostly stiff crystals without moments, the gap's dE/d ln V was on average 1.0 eV from the measured one and its dE/dP 7 meV per GPa, though a soft crystal's error per GPa can be many times that, and those tests say nothing of a magnet's slopes."}, "notes": ["The remaining notes are on the crystal's structure and ground state.", "r²SCAN can choose the wrong magnetic order, or give one to a crystal that really has none."], "caution": "Some of these results are doubtful; see the notes after them.", "structure": {"cell": {"a": 10.54}, "sites": [["Ca", "16e", 0.1452, 0.1452, 0.1452], ["Ca", "16e", 0.6073, 0.6073, 0.6073], ["P", "4a", 0, 0, 0], ["N", "16e", 0.3771, 0.3771, 0.3771]], "relaxed_in": "r²SCAN", "starting_structure": "a calculated one from the Alexandria database"}, "values": {"gap_slope_with_pressure_meV_per_GPa": 20.5, "gap_slope_with_log_volume_eV": -1.08, "least_direct_gap_slope_with_log_volume_eV": -1.0, "log_moment_slope_with_log_volume": 0.06, "hydrostatic_bulk_modulus_GPa": 52.4}, "ground_state": {"method": "r²SCAN", "program": "dft", "energy_above_hull_meV_per_atom": 103, "band_gap_eV": 0.24, "magnetic_order": "ferromagnetic", "kind_of_order_is_decided_in_this_method": false}, "notes_on_the_results": {"notes": ["With 1% less and more volume (steps of 0.01 in ln V), and the shape and atoms relaxed, in the same magnetic order, the pressure changes by +0.54 and −0.51 GPa, which is a bulk modulus of 52.4 GPa.", "The r²SCAN gap changes by +11 meV when squeezed and by −11 meV when stretched, so dE/d ln V is −1.08 eV and dE/dP is 20.5 meV per GPa.", "The least direct gap changes by +11 meV when squeezed and by −9 meV when stretched, so its dE/d ln V is −1.00 eV and its dE/dP is 19.0 meV per GPa.", "The integral of the spin density's size, which is 0.08 μB per atom, changes by −0.06% when squeezed and by +0.06% when stretched, so d ln m/d ln V is 0.06. The net moment doesn't change.", "A slope of under 1 eV in the volume is within the method's error, so even its sign is unsure.", "The remaining notes are on the crystal's structure and ground state.", "The magnetic order is undecided, since a rougher run with opposed spins, which are slight within the atomic spheres, ended near or below parallel spins and wasn't followed up.", "In r²SCAN, a gap as narrow as this crystal's is often half the real one, or less."]}, "run_times": {"this_property": ["r²SCAN relaxation in a fixed cell, 3 runs (13 atoms, 5×5×5 k-mesh, spin-polarised): from 16 s to 26 s (both of those: 3 steps) on 16 vCPUs (Intel Xeon), summing to 59 s.", "r²SCAN single point with band energies, 2 runs (13 atoms, 5×5×5 k-mesh, bands at 34 k-points, spin-polarised): 12 to 16 s each on 16 vCPUs (Intel Xeon).", "Together these used 23 vCPU-minutes."]}}